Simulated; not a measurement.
{"formula": "Zr2MnSi2", "space_group": "P4/mbm", "property": "relaxed structure and formation energy", "method": {"name": "r²SCAN", "program": "dft", "known_error": "On magnetic metals in our tests, it missed measured formation enthalpies by 0.08 eV per atom and volumes by 2% on average. Its competing phases and elements may have used any of our builds. Put on one zero, their energies agreed within 0.13 meV per atom in nine of ten, but about one magnetic run in fifty ended in another state."}, "notes": ["A learned potential took the relaxation's first steps, and DFT finished it. No distortion of lower symmetry was looked for, except any that an order of spins or orbitals brings, so the crystal may be unstable against one.", "The hull is built from a list of measured and predicted phases of these elements, in the same method. Most of those were relaxed by a learned potential and then loosely by DFT, which in a few left the potential's cell as it was.", "In our tests the cohesive energies of 22 transition metals missed by 0.4 eV per atom on average, and a compound carries its elements' errors in proportion.", "The states at the Fermi level are averaged over about 0.1 eV.", "The formation energy is relative to ω-Zr (lower in r²SCAN than its usual form), antiferromagnetic δ-Mn (lower in r²SCAN than its usual form) and diamond Si.", "r²SCAN can give a metal moments that are too large, or that the real one lacks, and can choose the wrong order."], "structure": {"cell": {"a": 6.608, "c": 3.91}, "sites": [["Zr", "4g", 0.1742, 0.6742, 0], ["Mn", "2b", 0, 0, 0.5], ["Si", "4h", 0.3721, 0.8721, 0.5]], "relaxed_in": "r²SCAN", "before_relaxation": {"source": "a calculated one from the Alexandria database", "space_group": "P4/mbm", "cell": {"a": 6.436, "c": 4.017}, "sites": [["Zr", "4g", 0.1728, 0.6728, 0], ["Mn", "2b", 0, 0, 0.5], ["Si", "4h", 0.3659, 0.8659, 0.5]]}}, "values": {"formation_energy_eV_per_atom": -0.783, "energy_above_hull_meV_per_atom": 70, "cohesive_energy_eV_per_atom": 5.57, "band_gap_eV": 0.0, "states_at_fermi_level_per_eV_per_atom": 0.55, "unenhanced_sommerfeld_coefficient_mJ_per_K2_per_mol_of_atoms": 1.29, "density_g_per_cm3": 5.71, "volume_Å3_per_atom": 17.07, "magnetic_order": "ferromagnetic", "kind_of_order_is_decided_in_this_method": true, "net_moment_μB_per_formula_unit": 2.71, "dimensions_of_bonding": 3, "is_polar": false, "nearest_neighbours_Å": {"Si–Si": 2.39, "Mn–Si": 2.6, "Zr–Si": 2.69}, "neighbours": {"Zr": "6 Si (2 at 2.69 and 4 at 2.81 Å), 4 Mn at 3.13 Å and 5 Zr (1 at 3.26 and 4 at 3.45 Å)", "Mn": "4 Si at 2.60 Å and 8 Zr at 3.13 Å [cuboctahedron]", "Si": "1 Si at 2.39 Å, 2 Mn at 2.60 Å and 6 Zr (2 at 2.69 and 4 at 2.81 Å)"}, "shortest_distances_of_other_pairs_Å": {"Mn–Mn": 3.91}, "lowest_mixture_of_other_formulas": [{"formula": "ZrMnSi", "space_group": "Pnma", "share_of_atoms": 0.6, "formation_energy_eV_per_atom": -0.768, "structure_is_from": "the Materials Project"}, {"formula": "ZrSi", "space_group": "Cmcm", "share_of_atoms": 0.4, "formation_energy_eV_per_atom": -0.98, "structure_is_from": "the Materials Project"}], "energy_above_that_mixture_meV_per_atom": 70}, "notes_on_the_results": {"notes": ["Another structure of this formula, one built by analogy with a form of Zr₂CoSi₂, in space group C2/m, lies 25 meV per atom below the crystal. That structure has a formation energy of −0.808 eV per atom and 16.8 Å³ per atom, and is listed with 10 atoms in its primitive cell. On its own mesh of k-points, that structure's gap is zero in r²SCAN."]}, "run_times": {"relaxation_and_ground_state": ["The learned potential PET-OMat, first guess at the structure, which DFT may not use (10 atoms): 11 s on 4 vCPUs (AMD EPYC).", "r²SCAN single point, 7 runs (spin-polarised): from 10 s (10 atoms, 180 k-points, light settings) to 63 s (10 atoms, 504 k-points) on 4 vCPUs (Intel Xeon), summing to 3.6 min.", "r²SCAN single point, 6 runs (spin-polarised): from 12 s (20 atoms, 96 k-points, light settings) to 47 s (20 atoms, 256 k-points) on 16 vCPUs, summing to 2.4 min.", "r²SCAN relaxation, 2 runs (spin-polarised, 6 steps): 20 s (10 atoms, 216 k-points) and 36 s (20 atoms, 108 k-points) on 16 vCPUs (Intel Xeon).", "r²SCAN single point with band energies (10 atoms, 504 k-points, bands at 148 k-points, spin-polarised): 53 s on 16 vCPUs (Intel Xeon).", "Together these used 83 vCPU-minutes."]}}